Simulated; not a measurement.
{"formula": "Ag2AlAsSe4", "space_group": "I-4", "property": "second-order optical susceptibility", "method": {"name": "r²SCAN perturbation theory to third order, for the electrons at low frequency with the ions held, on the structure from r²SCAN+rVV10", "program": "The DFT code, with our own scripts for the figures over directions", "known_error": "In our tests on CdTe, ZnGeP₂, GaAs and ZnO, whose gaps in r²SCAN are under 1.5 eV, the largest entries were 1.2, 1.2, 1.35 and 3.2 times those measured with infrared light (ZnO's by Zu et al., arXiv:2304.14532), and a smaller entry was far rougher."}, "notes": ["The response has local fields but no excitons, and keeps r²SCAN's own gap, which is about 1.3 eV on its k-mesh, though a mesh can miss the band edges.", "d is half of χ⁽²⁾, in Voigt's notation with x, y and z along a, b and c. Symmetry, and Kleinman's at low frequency, gives the entries that aren't listed, and all change sign in the inverted crystal.", "A powder's d is Kurtz and Perry's root mean square over orientations, which ignores phase matching. The largest d is a size, without its sign.", "The remaining notes are on the crystal's structure and ground state.", "r²SCAN+rVV10 puts Cu's and Ag's filled d levels too high, so such a compound's gap is typically 0.6 to 1.1 eV too narrow, and can close."], "caution": "Some of these results are doubtful; see the notes after them.", "values": {"powder_d_pm_per_V": 46.8, "largest_d_with_pump_and_harmonic_polarised_alike_pm_per_V": 64.0, "light_polarised_for_that_d": "at θ = 55° from z and φ = 34° from x", "d_pm_per_V": {"d14": 51.3, "d31": 20.9}, "refractive_indices_for_light_polarised": {"across c": 3.006, "along c": 2.974}, "miller_ratio_pm_per_V": 0.092}, "structure": {"cell": {"a": 6.054, "c": 11.308}, "sites": [["Ag", "2a", 0, 0, 0], ["Ag", "2c", 0, 0.5, 0.25], ["Al", "2b", 0, 0, 0.5], ["As", "2d", 0, 0.5, 0.75], ["Se", "8g", 0.2304, 0.2342, 0.618]], "relaxed_in": "r²SCAN+rVV10", "starting_structure": "a calculated one from the Alexandria database"}, "ground_state": {"method": "r²SCAN+rVV10", "program": "dft", "energy_above_hull_meV_per_atom": 127, "magnetic_order": "none"}, "notes_on_the_results": {"notes": ["Miller's ratio is the powder's d over the cube of the mean linear susceptibility. The run bounds its own numerical error at 0.02 pm/V in an entry of d.", "A polar vibration, at 14i cm⁻¹, is too near zero to tell whether the crystal would distort."]}, "run_times": {"this_property": ["r²SCAN DFPT Raman tensors and χ⁽²⁾ with their ground state (8 atoms, 4×4×4 k-mesh, 6×6×6 k-mesh for the density and further k-points of its own for the field's response): 5.0 min on 16 vCPUs (Intel Xeon)."]}}